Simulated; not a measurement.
{"formula": "Ba2NbVS6", "space_group": "C2/m", "property": "refractive index and optical absorption", "method": {"name": "r²SCAN by independent particles, moved to HSE06's gap, without excitons, local fields, phonons or spin–orbit coupling", "program": "dft", "known_error": "We have no test on magnets, and in our tests on 54 other crystals with direct gaps over 1.2 eV, it missed the refractive index measured below the gap by 3% on average."}, "notes": ["HSE06 can open a false gap in a magnetic chalcogenide, pnictide or intermetallic compound of V, Cr, Fe, Co or Ni that is really a metal, or make a real gap far too wide: in one of our tests three times the measured one.", "The onsets share the error of HSE06's gap. In our tests on 44 magnetic insulators of 3d metals, HSE06 missed the measured gap, mostly an edge of absorption, by 0.7 eV on average, and was usually too wide.", "The remaining notes are on the crystal's structure and ground state.", "r²SCAN can choose the wrong magnetic order, or give one to a crystal that really has none."], "caution": "Some of these results are doubtful; see the notes after them.", "structure": {"cell": {"a": 11.894, "b": 6.805, "c": 12.294, "beta": 111.9}, "sites": [["Ba", "4i", 0.1283, 0, 0.3685], ["Ba", "4i", 0.288, 0, 0.8771], ["Nb", "2a", 0, 0, 0], ["Nb", "2d", 0, 0.5, 0.5], ["V", "4i", 0.4249, 0, 0.2465], ["S", "4i", 0.2189, 0, 0.1025], ["S", "4i", 0.3662, 0, 0.6102], ["S", "8j", 0.0188, 0.2523, 0.8661], ["S", "8j", 0.1231, 0.2524, 0.6402]], "relaxed_in": "r²SCAN", "starting_structure": "a calculated one from the Alexandria database"}, "values": {"refractive_index_at_long_wavelengths": 3.22, "electronic_permittivity": 10.4, "refractive_index_at_589_nm": 3.64, "refractive_index_at_589_nm_by_polarisation": {"nearly perpendicular to the ab plane": 3.63, "along b": 3.52, "at 8° from a": 3.84}, "birefringence_at_long_wavelengths": 0.274, "birefringence_at_589_nm": 0.318, "abbe_number": null, "onset_of_direct_absorption_at_1_per_μm_eV": 1.33, "onset_above_band_gap_eV": 0.24, "onset_of_direct_absorption_at_10_per_μm_eV": 1.61, "direct_absorption_at_589_nm_per_μm": 27, "efficiency_of_an_ideal_solar_cell_0.5_μm_thick_by_direct_absorption_percent": 26.6}, "ground_state": {"method": "r²SCAN", "program": "dft", "energy_above_hull_meV_per_atom": 34, "magnetic_order": "antiferromagnetic"}, "notes_on_the_results": {"notes": ["Every transition is moved up by 0.93 eV, which makes the least direct gap 1.11 eV, as in HSE06. The band gap in HSE06 is 1.09 eV, and without phonons nothing is absorbed between the two.", "The transition across r²SCAN's least direct gap is forbidden or nearly so: its Kane energy 2|p|²/m is under 0.01 eV. The first transition at that point whose mean Kane energy is 1 eV or more lies 1.77 eV higher.", "The polarisations' onsets lie close together: their spread, from where one reaches 1 per μm to where all do, is 0.07 eV.", "Up to 8 eV, the mean ε₂, smoothed by 0.1 eV, has peaks of 10 at 2.9 eV and 7.3 at 6.9 eV.", "Light of 589 nm lies above the direct gap, so the index there is the real part of a complex one, which we haven't tested and which can change fast with the wavelength. The mean index doesn't rise from 656 nm to 486, where it is 3.70 and 3.36, so it has no Abbe number.", "Sunlight (AM1.5G) offers 44.5 mA/cm² above the band gap of 1.09 eV, of which a film 500 nm thick on a mirror, with no reflection at its front, absorbs 36.6. With only the radiative loss of a perfect absorber with that gap, a film's efficiency would be 26.6%. That is as uncertain as the absorption near the edge.", "The shift exceeds the gap that it corrects, so the strength of the absorption near the edge is uncertain. Where that absorption is strong, the index is uncertain too, even at long wavelengths. In a magnet one shift for all transitions is crude, and those within an ion's own shell, which colour many such crystals, are missing.", "The remaining notes are on the crystal's structure and ground state.", "The crystal's relaxation began in space group R-3m with 20 atoms in the primitive cell, and didn't keep that symmetry.", "Calculated moments can open a gap as narrow as this crystal's in one that is really a metal, as r²SCAN's do in TaSe₂, though a real gap may also be wider."]}, "run_times": {"this_property": ["HSE06 single point with band energies (40 atoms, 9 k-points, bands at 5 k-points, spin-polarised): 81 s on 32 vCPUs (AMD EPYC).", "r²SCAN single point with independent-particle optics (40 atoms, 48 k-points, 414 bands, k·p interpolation between the k-points, spin-polarised): 5.4 min on 16 vCPUs (AMD EPYC).", "r²SCAN single point with independent-particle optics (40 atoms, 48 k-points, 1 k-point for the optics, 129 empty bands, spin-polarised): 2.6 min on 16 vCPUs (AMD EPYC).", "Together these used 2.9 vCPU-hours."]}}